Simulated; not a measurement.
{"title": "an adsorbed TaCl₂ taking Cl from the terrace, and leaving as TaCl₃, on Ta(110) with 4 Cl on the cell's terrace", "sort": "a metal adatom's uptake of a ligand, and its desorption", "process": "chemical etching, by neutral molecules or atoms in a vacuum, with no ions, light or solvent", "equation": "*TaCl₂ + *Cl → TaCl₃(g)", "notation": "A star marks an atom or group that is bound to the metal, and (g) one molecule in the gas. The adatom is written with every ligand that touches it, whether or not that also touches the terrace.", "surface": "Ta(110), with one Ta adatom as *TaCl₂, and 4 further Cl on the terrace in each cell (3.3 per nm²). A learned potential relaxed 240 arrangements, and DFT 3 of the lowest that have just those ligands on the adatom, a further Cl near it and a whole terrace. The lowest that kept those ligands and the terrace in DFT began the search for paths. But the energies count from a form that r²SCAN+rVV10 puts about 0.24 eV lower. It came from a later check, which compared the minima that DFT had already met with any new ones that a learned potential proposed and DFT relaxed, with the further Cl at any distance. Another may be lower still.", "series": [{"series": "A metal's adatom takes a ligand from the terrace and desorbs (the element that it takes: Cl; the atoms of that element that it already has: 2; its other ligands, which are O atoms: 0; the atoms of that element on the cell's terrace: 4)", "what_changes": "the metal and its face", "here": "Ta on Ta(110)"}, {"series": "A metal's adatom takes a ligand from the terrace and desorbs (the metal and its face: Ta on Ta(110); the atoms of that element that it already has: 2; its other ligands, which are O atoms: 0; the atoms of that element on the cell's terrace: 4)", "what_changes": "the element that it takes", "here": "Cl"}, {"series": "A metal's adatom takes a ligand from the terrace and desorbs (the metal and its face: Ta on Ta(110); the element that it takes: Cl; its other ligands, which are O atoms: 0; the atoms of that element on the cell's terrace: 4)", "what_changes": "the atoms of that element that it already has", "here": 2}, {"series": "A metal's adatom takes a ligand from the terrace and desorbs (the metal and its face: Ta on Ta(110); the element that it takes: Cl; the atoms of that element that it already has: 2; the atoms of that element on the cell's terrace: 4)", "what_changes": "its other ligands, which are O atoms", "here": 0}, {"series": "A metal's adatom takes a ligand from the terrace and desorbs (the metal and its face: Ta on Ta(110); the element that it takes: Cl; the atoms of that element that it already has: 2; its other ligands, which are O atoms: 0)", "what_changes": "the atoms of that element on the cell's terrace", "here": 4}], "method": {"slab": "The slab was cut from the bulk crystal, with 4 atomic layers. The lowest 2 are held at the bulk's places. For this record DFT relaxed all but the 32 held atoms of the slab's 71 (Ta₆₅Cl₆), in a periodic cell of 11.41 by 11.41 Å at 109° (1.23 nm²) that is 22.5 Å high.", "dft": "Plane-wave PAW DFT, with a cutoff of 510 eV (around which the plane waves fade out), a 3×3 mesh of k-points shifted from Γ by 0.5 and 0.5 of a step, Gaussian smearing of 0.2 eV and a dipole correction. Each gas is one molecule in a box, at the same cutoff. Structures were converged on r²SCAN+rVV10's own forces, to 0.03 eV/Å unless a doubt says otherwise, by our optimiser, in which a learned potential only chooses the next point. Each energy is then a single point with a search for lower electronic states, magnetic ones included. The values in rev-vdW-DF2 and RPBE are such single points on r²SCAN+rVV10's structures, and not those methods' own minima or saddles. RPBE has no dispersion term, so can put a state that dispersion binds, as it does a large adsorbed molecule, far too high.", "search": "Paths were searched with the potential PET-MAD (PET-MAD-S 1.6, learned from r²SCAN without spin), with D3(BJ) added. From 6 choices of reacting atoms it relaxed 384 poses with the bonds half made, tried to climb from 15 of them to saddles, and drove the bonds from 40 other starts, and found 47 paths, repeats included. The choices were of these sorts: with Cl pulled along the terrace; with Cl pulled off the terrace. 5 of the lowest paths were then tried in DFT. The record gives the lowest, preferring those without side reactions. Each saddle has a negative curvature in DFT, and was followed down on both sides. A lower path, or another reaction altogether, may exist. Beside those counts, a second search from 51 new starts, with another learned potential, offered DFT one further path. A further search with the first potential set a terrace's Cl down all around the group, and pulled it in from 8 places where it came to rest. That gave no path, or none that looked clearly better, for DFT to follow.", "zero_point_terms": "They are harmonic, from the vibrations of 9 atoms at and around the reacting bonds, with all the others held.", "warnings": "The optimiser's points go through the program's interface for dynamics, which can warn of a trajectory's energy whenever the search jumps to an unrelated structure. A real change of electronic state at a given structure shows against its single point, and is then listed as a doubt."}, "known_errors": ["This sort of step hasn't been checked against measurements. In a related check of 14 measured bonds of H, O, Cl and I atoms to metals, r²SCAN+rVV10 overbound by a mean 12% (28% in the four with a halogen), where RPBE erred by 5%.", "In 25 such steps whose site and path were searched again, from other seeds and harder, the barrier moved by a mean 0.09 eV (16%). It fell by 0.1 to 0.2 eV in four, and rose by 0.1 to 0.5 eV in six. ", "Energies are electronic ones, extrapolated to no smearing, with no zero-point, thermal or entropy terms and no spin–orbit coupling. They hold for this slab and coverage, and the slab's size wasn't varied for this case.", "The adatom stands for one that a step edge, an ion or earlier etching has supplied, and the cost of making it isn't included. Real metals often etch through a thicker reacted layer, or as dimers and trimers, which weren't calculated."], "doubts": ["Some of these results are doubtful; see the notes after them."], "reacting_bonds": {"mechanism_searched": "The adatom binds one more Cl, which may also stay bound to the terrace. The path ends at the adsorbed TaCl₃, if that has a minimum, and the desorption is then given only as an energy.", "bonds_to_form": ["Ta65–Cl70"], "bonds_free_to_break_or_stay": ["Ta56–Cl70", "Ta60–Cl70", "Ta55–Cl70"]}, "outcome": "One saddle was found on the path. The step's largest rise is from the surface before the step to the products apart. Another ligand's bond also changes on the way, so the path isn't that of this uptake alone. The barrier counts from before a move of 4.4 Å to the path's start, whose own saddle wasn't located. At the path's end the new ligand is on 1 terrace atom.", "values": [{"quantity": "barrier, on a path with further reactions", "definition": "The energy of the saddle less that of the surface before the step. The path itself starts 0.27 eV above the latter, and no barrier between those two was calculated.", "eV": {"r²SCAN+rVV10": 0.81, "rev-vdW-DF2": 0.83, "RPBE": 1.01}, "agreement": "The slab's 2 methods with dispersion span 0.02 eV, or 2% of r²SCAN+rVV10's value.", "zero_point_term_to_add_eV": {"r²SCAN+rVV10": -0.02}}, {"quantity": "reverse barrier, with further reactions", "definition": "The energy of the saddle less that of the path's end. It isn't that of the equation as written, since other bonds have changed too (in the path's end, Ta65–Cl67 parted).", "eV": {"r²SCAN+rVV10": 0.39, "rev-vdW-DF2": 0.37, "RPBE": 0.26}, "agreement": "The slab's 2 methods with dispersion span 0.02 eV, or 5% of r²SCAN+rVV10's value.", "zero_point_term_to_add_eV": {"r²SCAN+rVV10": -0.02}}, {"quantity": "largest rise", "definition": "Each method's own largest rise from one state to a later one, between the reactants and the products, among the states that it calculated. In r²SCAN+rVV10 it's from the surface before the step to the products apart.", "eV": {"r²SCAN+rVV10": 5.72, "rev-vdW-DF2": 5.42, "RPBE": 3.86}, "agreement": "The slab's 2 methods with dispersion span 0.30 eV, or 5% of r²SCAN+rVV10's value.", "zero_point_term_to_add_eV": {"r²SCAN+rVV10": -0.03}}, {"quantity": "reaction energy", "definition": "The energy of the products apart less that of the surface before the step. It's negative where the step releases energy. The surface after is the lowest of 3 relaxed forms.", "eV": {"r²SCAN+rVV10": 5.72, "rev-vdW-DF2": 5.42, "RPBE": 3.86}, "agreement": "The slab's 2 methods with dispersion agree on the sign, and span 0.30 eV, or 5% of r²SCAN+rVV10's value. RPBE, without dispersion, has the same sign as r²SCAN+rVV10.", "zero_point_term_to_add_eV": {"r²SCAN+rVV10": -0.03}}, {"quantity": "reaction energy before anything leaves, with further reactions", "definition": "The energy of the path's end less that of the surface before the step. The path's end may not be the adsorbed product's lowest form. It isn't that of the equation as written, since other bonds have changed too (in the path's end, Ta65–Cl67 parted).", "eV": {"r²SCAN+rVV10": 0.42, "rev-vdW-DF2": 0.46, "RPBE": 0.75}, "agreement": "The slab's 2 methods with dispersion agree on the sign, and span 0.04 eV, or 10% of r²SCAN+rVV10's value. RPBE, without dispersion, has the same sign as r²SCAN+rVV10.", "zero_point_term_to_add_eV": {"r²SCAN+rVV10": 0.0}}, {"quantity": "desorption energy of what leaves, with further reactions", "definition": "The energy of the products apart less that of the path's end. It includes the surface's relaxation afterwards, and no barrier to it was searched for. The path's end may not be the adsorbed product's lowest form. It isn't that of the equation as written, since other bonds have changed too (in the path's end, Ta65–Cl67 parted).", "eV": {"r²SCAN+rVV10": 5.3, "rev-vdW-DF2": 4.96, "RPBE": 3.12}, "agreement": "The slab's 2 methods with dispersion agree on the sign, and span 0.34 eV, or 6% of r²SCAN+rVV10's value. RPBE, without dispersion, has the same sign as r²SCAN+rVV10.", "zero_point_term_to_add_eV": {"r²SCAN+rVV10": -0.04}}, {"quantity": "reaction energy to the lowest adsorbed product found", "definition": "The energy of the lowest adsorbed product found, less that of the surface before the step. It came from a later check, which compared the minima that DFT had already met with any new ones that a learned potential proposed and DFT relaxed. It's as low as the path's end. In it the adatom is on 3 terrace atoms, and has Cl at 2.35 Å (on 1 terrace atom), Cl at 2.59 Å (on 3 terrace atoms) and Cl at 2.60 Å (on 3 terrace atoms).", "eV": {"r²SCAN+rVV10": 0.42, "rev-vdW-DF2": 0.46, "RPBE": 0.73}, "agreement": "The slab's 2 methods with dispersion agree on the sign, and span 0.04 eV, or 10% of r²SCAN+rVV10's value. RPBE, without dispersion, has the same sign as r²SCAN+rVV10."}, {"quantity": "desorption energy from the lowest adsorbed product found", "definition": "The energy of the products apart less that of this adsorbed product. No barrier to it was searched for.", "eV": {"r²SCAN+rVV10": 5.3, "rev-vdW-DF2": 4.96, "RPBE": 3.13}, "agreement": "The slab's 2 methods with dispersion agree on the sign, and span 0.34 eV, or 6% of r²SCAN+rVV10's value. RPBE, without dispersion, has the same sign as r²SCAN+rVV10."}], "notes": ["In the surface after the step the other adsorbed Cl atoms are in the lowest arrangement that was relaxed for this record, so the energies to the gas include their rearranging."], "states": {"about": "All of these are r²SCAN+rVV10's, unless a key names another method. An atom's number is its place in the cell, and a bonded neighbour is any atom within about 1.3 times the sum of the covalent radii, which at a saddle can be a mere contact. Energies count from the surface before the step, with any arriving gas far away. An imaginary wavenumber is from DFT's curvature along a direction that the optimiser's model gave, so its size is a lower limit. Where a molecule has no bound empty level, its LUMO is a state of its box. A d band's centre is taken from 10 eV below the Fermi level to 5 eV above. The dipole is the whole cell's, and is positive where its positive end is on top.", "in_order": [{"state": "the surface before the step", "is": "a minimum", "energy_eV": 0.0, "lengths_Å": {"Ta65–Cl70": 5.37, "Ta56–Cl70": 2.55, "Ta60–Cl70": 4.23, "Ta55–Cl70": 2.69}, "bonded_neighbours_Å": {"Ta55": "Cl70 2.69, 10 Ta at 2.77 to 3.45", "Ta56": "Cl70 2.55, 10 Ta at 2.72 to 3.49", "Ta60": "Cl68 2.54, 10 Ta at 2.72 to 3.54", "Ta65": "Cl67 2.40, Cl66 2.40, Ta54 2.67, Ta49 2.70, Ta53 2.97, Ta50 2.98", "Cl70": "Ta51 2.53, Ta56 2.55, Ta55 2.69"}, "bader_charges_e": {"Ta55": 0.06, "Ta56": 0.09, "Ta60": 0.12, "Ta65": 0.55, "Cl70": -0.72}, "work_function_eV": 4.23, "d_band_centres_from_the_fermi_level_eV": {"Ta55": 0.66, "Ta56": 0.53, "Ta60": 0.41, "Ta65": 0.52}, "dipole_e_Å": 0.53}, {"state": "the path's start", "is": "a minimum", "energy_eV": 0.27, "lengths_Å": {"Ta65–Cl70": 4.01, "Ta56–Cl70": 2.66, "Ta60–Cl70": 2.57, "Ta55–Cl70": 2.54}, "other_bonds_since_the_reactants": "Ta49–Cl66, Ta49–Cl68, Ta50–Cl68, Ta51–Cl67, Ta52–Ta65, Ta52–Cl67, Ta53–Cl66, Ta54–Cl66 and 1 more formed, and Ta50–Ta65, Ta50–Cl66, Ta51–Cl70, Ta53–Cl67, Ta54–Ta65, Ta57–Cl68, Ta60–Cl68 and Ta64–Cl68 parted"}, {"state": "the saddle", "is": "a saddle", "energy_eV": 0.81, "lengths_Å": {"Ta65–Cl70": 2.85, "Ta56–Cl70": 2.57, "Ta60–Cl70": 3.27, "Ta55–Cl70": 2.6}, "angles_deg": {"Ta56–Cl70–Ta65": 59, "Ta60–Cl70–Ta65": 106, "Ta55–Cl70–Ta65": 118}, "imaginary_wavenumber_per_cm": 67, "bonded_neighbours_Å": {"Ta55": "Cl70 2.60, 10 Ta at 2.76 to 3.44", "Ta56": "Cl70 2.57, 11 Ta at 2.66 to 3.57", "Ta60": "10 Ta at 2.74 to 3.44, Cl71 3.07", "Ta65": "Cl66 2.37, Cl67 2.51, Cl70 2.85, Ta52 2.62, Ta56 2.66, Ta53 2.88, Ta49 3.59", "Cl70": "Ta56 2.57, Ta55 2.60, Ta65 2.85"}, "bader_charges_e": {"Ta55": 0.09, "Ta56": 0.26, "Ta60": -0.01, "Ta65": 0.65, "Cl70": -0.74}, "work_function_eV": 3.97, "dipole_e_Å": 0.71, "other_bonds_since_the_reactants": "Ta49–Cl68, Ta50–Cl68, Ta51–Cl67, Ta52–Ta65, Ta52–Cl67, Ta53–Cl66 and Ta61–Cl69 formed, and Ta49–Ta65, Ta50–Ta65, Ta50–Cl66, Ta51–Cl70, Ta53–Cl67, Ta54–Ta65, Ta57–Cl68, Ta60–Cl68 and 1 more parted"}, {"state": "the path's end", "is": "a minimum", "energy_eV": 0.42, "lengths_Å": {"Ta65–Cl70": 2.37, "Ta56–Cl70": 2.64, "Ta60–Cl70": 4.04, "Ta55–Cl70": 3.77}, "bonded_neighbours_Å": {"Ta55": "10 Ta at 2.74 to 3.37", "Ta56": "Cl70 2.64, 11 Ta at 2.82 to 3.44", "Ta60": "10 Ta at 2.79 to 3.37, Cl71 2.89", "Ta65": "Cl70 2.37, Cl66 2.50, Ta53 2.60, Ta52 2.67, Ta56 2.84, Ta49 3.21", "Cl70": "Ta65 2.37, Ta56 2.64"}, "bader_charges_e": {"Ta55": -0.13, "Ta56": 0.32, "Ta60": 0.01, "Ta65": 0.5, "Cl70": -0.68}, "work_function_eV": 4.0, "dipole_e_Å": 0.69, "other_bonds_since_the_reactants": "Ta49–Cl66, Ta49–Cl68, Ta50–Cl68, Ta51–Cl67, Ta52–Ta65, Ta52–Cl67, Ta53–Cl66, Ta54–Cl66 and 4 more formed, and Ta50–Ta65, Ta50–Cl66, Ta51–Cl70, Ta53–Cl67, Ta54–Ta65, Ta57–Cl68, Ta60–Cl68, Ta64–Cl68 and 1 more parted"}, {"state": "the surface after the step", "is": "a minimum", "bonded_neighbours_Å": {"Ta55": "Cl68 2.76, 10 Ta at 2.77 to 3.31", "Ta56": "10 Ta at 2.78 to 3.40", "Ta60": "10 Ta at 2.75 to 3.28"}, "bader_charges_e": {"Ta55": 0.04, "Ta56": -0.12, "Ta60": -0.12}, "work_function_eV": 4.57, "dipole_e_Å": 0.32}, {"state": "the leaving gas", "is": "a molecule of TaCl₃", "lengths_Å": {"Ta65–Cl70": 2.25}, "bonded_neighbours_Å": {"Ta65": "Cl66 2.24, Cl70 2.25, Cl67 2.25", "Cl70": "Ta65 2.25"}, "bader_charges_e": {"Ta65": 1.7, "Cl70": -0.57}, "homo_lumo_gap_eV": {"r²SCAN+rVV10": 1.73}}]}, "structures": {"about": "Positions in Å of the reacting groups and the atoms that hold them, with the vacuum along +z. The minima and saddles are r²SCAN+rVV10's. The slab is periodic in its plane, so two bonded atoms may be printed a cell apart.", "the path's start": "Ta49 3.77 5.30 13.05; Ta51 5.64 -0.06 13.00; Ta52 4.69 2.63 12.83; Ta53 6.71 5.41 12.81; Ta54 5.74 8.12 12.96; Ta55 8.51 -0.09 12.90; Ta56 7.64 2.84 12.96; Ta60 10.51 2.76 12.94; Ta63 2.82 -0.07 12.88; Ta65 5.82 3.78 14.81; Cl66 5.44 6.32 14.90; Cl67 5.19 1.40 15.20; Cl70 9.14 1.54 14.74", "the saddle": "Ta49 3.77 5.24 12.99; Ta51 5.65 -0.10 12.97; Ta52 4.72 2.63 12.91; Ta53 6.65 5.37 12.93; Ta54 5.74 8.13 12.89; Ta55 8.53 -0.07 12.96; Ta56 7.68 2.83 12.86; Ta60 10.54 2.72 12.94; Ta63 2.83 -0.01 12.92; Ta65 6.15 3.40 14.97; Cl66 5.92 5.71 15.46; Cl67 4.94 1.21 15.13; Cl70 8.29 1.53 14.99", "the path's end": "Ta49 3.78 5.32 13.02; Ta51 5.73 -0.10 12.87; Ta52 4.73 2.69 12.97; Ta53 6.73 5.38 12.83; Ta54 5.73 8.14 12.92; Ta55 8.56 -0.05 12.88; Ta56 7.71 2.71 13.02; Ta60 10.53 2.68 12.93; Ta63 2.83 -0.06 12.97; Ta65 6.02 3.99 14.91; Cl66 5.34 6.40 14.86; Cl67 4.39 0.89 14.79; Cl70 7.54 2.33 15.63"}, "notes_on_the_results": {"doubts": ["By the path's end, Ta65–Cl67 parted too. The equation doesn't show that, and the energies include it."]}, "run_times": ["search for an adatom's site with the learned potential PET-MAD and D3(BJ), 2 runs (71 atoms): 323 to 354 s each on 16 vCPUs (AMD EPYC).", "r²SCAN+rVV10 relaxation, with the learned potential PET-MAD choosing the steps, 13 runs (67 to 71 atoms): 268 to 1,783 s each on 16 vCPUs (AMD EPYC, AMD EPYC 9755, Intel Xeon, Intel Xeon 6975P-C, Intel Xeon Platinum 8488C).", "r²SCAN+rVV10 single point, with a search for lower electronic states, 16 runs (67 to 71 atoms): 1,167 to 3,770 s each on 16 vCPUs (AMD EPYC, AMD EPYC 9755, Intel Xeon).", "r²SCAN+rVV10 relaxations of a molecule in the DFT code, from several shapes and spins (4 atoms): 2,473 s on 8 vCPUs (Intel Xeon).", "starts for a second search with the learned potential PET-MAD and D3(BJ), 2 runs (71 atoms): 252 to 258 s each on 8 vCPUs (AMD EPYC).", "searches for saddles and their ends with a learned potential, and not DFT, 2 runs (71 atoms): 41 to 62 s each on one shared H100.", "single points on a second search's paths with the learned potential PET-MAD and D3(BJ), 2 runs (71 atoms): 65 to 85 s each on 4 vCPUs (Intel Xeon).", "search for the step's paths with the learned potential PET-MAD and D3(BJ), 2 runs (71 atoms): 1,122 to 1,447 s each on 16 vCPUs (AMD EPYC).", "r²SCAN+rVV10 search for saddles and their ends in the DFT code, with the learned potential PET-MAD choosing the steps (71 atoms): 7,129 s on 16 vCPUs (Intel Xeon).", "relaxations with the learned potential PET-MAD and D3(BJ) (67 atoms): 178 s on 8 vCPUs (Intel Xeon).", "r²SCAN+rVV10 relaxation of a molecule in the DFT code, with the learned potential PET-MAD choosing the steps, 2 runs (4 atoms): 103 to 967 s each on 8 vCPUs (AMD EPYC, Intel Xeon).", "r²SCAN+rVV10 single point of a molecule in the DFT code, with a search for lower electronic states, 2 runs (4 atoms): 88 to 326 s each on 8 vCPUs (AMD EPYC, Intel Xeon).", "rev-vdW-DF2 single point of a molecule in the DFT code, with a search for lower electronic states (4 atoms): 630 s on 8 vCPUs (Intel Xeon).", "RPBE single point of a molecule in the DFT code, with a search for lower electronic states (4 atoms): 341 s on 8 vCPUs (Intel Xeon).", "rev-vdW-DF2 single point, with a search for lower electronic states, 2 runs (71 atoms): 1,004 to 1,139 s each on 16 vCPUs (AMD EPYC 9755).", "RPBE single point, with a search for lower electronic states, 2 runs (71 atoms): 858 to 1,147 s each on 16 vCPUs (AMD EPYC 9755, Intel Xeon 6975P-C).", "rev-vdW-DF2 single points on 3 structures in the DFT code, with a search for lower electronic states (71 atoms): 2,418 s on 16 vCPUs (Intel Xeon).", "RPBE single points on 3 structures in the DFT code, with a search for lower electronic states (71 atoms): 3,475 s on 16 vCPUs (Intel Xeon).", "r²SCAN+rVV10 force constants by finite differences in the DFT code, 4 runs (67 to 71 atoms): 2,508 to 6,701 s each on 16 vCPUs (AMD EPYC, AMD EPYC 9755, Intel Xeon 6975P-C).", "r²SCAN+rVV10 force constants by finite differences in the DFT code (4 atoms): 291 s on 8 vCPUs (Intel Xeon).", "search for paths from an adatom's other sides with the learned potential PET-MAD and D3(BJ) (71 atoms): 945 s on 16 vCPUs (AMD EPYC)."]}